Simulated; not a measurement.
{"formula": "Fe2B", "space_group": "I4/mcm", "property": "surface energy and work function", "of": {"face": "(1 0 1)", "termination": "Fe, with B at 0.27 Å beneath it as cut"}, "method": {"name": "r²SCAN on a slab", "program": "dft", "known_error": "In our r²SCAN tests on four faces of Fe and Ni, work functions were 0.25 to 1.0 eV too low, and Fe's mean surface energy matched measurement; other magnets' are untested."}, "notes": ["The slab was started in the crystal's magnetic order, and no other was tried at the face.", "The surface stress is rough: in our test on one face of a metal, it went from 0.8 to 1.9 N/m with the mesh and the thickness.", "The moments are sizes, for each element's outermost atoms, however deep those lie. Each is within a sphere whose radius is about 0.4 of its atom's shortest bond, so a change in that bond at the face changes the value by that alone.", "The cut breaks 53.3 Fe–Fe (2.42 to 2.72 Å), 23.7 Fe–B (2.17 Å) and 5.9 B–B (2.12 Å) bonds per nm², for the two new faces together.", "The slab is bare and stoichiometric. A learned potential (PET-OMat) chose its cut and starting positions, from which r²SCAN relaxed it. A reconstruction may have been missed, and no other thickness was tried.", "The remaining notes are on the crystal's structure and ground state.", "r²SCAN can give a metal moments that are too large, or that the real one lacks, and can choose the wrong order."], "caution": "The crystal's structure or ground state is in some doubt; see the notes after the results.", "structure": {"cell": {"a": 5.095, "c": 4.231}, "sites": [["Fe", "8h", 0.1676, 0.6676, 0], ["B", "4a", 0, 0, 0.25]], "relaxed_in": "r²SCAN", "starting_structure": "a measured one from the Crystallography Open Database", "slab": {"atoms": 24, "thickness_A": 13.0, "surface_cell": {"a": 4.18, "b": 4.18, "gamma": 104.9}}}, "values": {"surface_energy_J_per_m2": 2.63, "work_function_eV": 4.13, "tensile_surface_stress_averaged_over_directions_N_per_m": 2.8, "outer_atoms_move_out_from_slab_middle_A": {"Fe": -0.05}, "moment_within_spheres_of_topmost_atoms_μB": {"Fe": 2.77}, "their_moment_within_spheres_in_the_crystal_μB": {"Fe": 2.45}}, "measured": ["Measured on Fe2B (I4/mcm): work function 3.3 eV."], "ground_state": {"method": "r²SCAN", "program": "dft", "energy_above_hull_meV_per_atom": 0, "magnetic_order": "ferromagnetic"}, "notes_on_the_results": {"notes": ["The remaining notes are on the crystal's structure and ground state.", "Learned potentials relaxed some other structures of this formula and put them higher, and DFT didn't calculate them, so one may still be lower."]}, "run_times": {"this_property": ["The learned potential PET-OMat, first guess at the structure, which DFT may not use (6 atoms): 8 s on 4 vCPUs (AMD EPYC).", "The learned potential PET-OMat, screening and relaxations of candidate slabs, 4 runs (at most 96 atoms): from 48 s (1 face) to 2.9 min (13 faces) on 16 vCPUs, summing to 5.4 min.", "r²SCAN relaxation in a fixed cell, 4 runs (spin-polarised, cell with vacuum): from 2.8 min (18 atoms, 81 k-points, 4 steps) to 42 min (60 atoms, 36 k-points, 5 steps) on 16 vCPUs, summing to 62 min.", "r²SCAN single point, 6 runs (spin-polarised): from 47 s (6 atoms, 3,380 k-points) to 3.8 min (12 atoms, 2,106 k-points) on 16 vCPUs (AMD EPYC), summing to 14 min.", "r²SCAN single point (6 atoms, 3,042 k-points, spin-polarised): 85 s on 4 vCPUs (AMD EPYC).", "r²SCAN single point (60 atoms, 81 k-points, spin-polarised, cell with vacuum): 13 min on 32 vCPUs (Intel Xeon).", "Together these used 29 vCPU-hours.", "These runs were for 4 cuts of its faces together."]}}